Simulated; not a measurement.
{"formula": "CsLiSeO4", "space_group": "P31c", "property": "effective masses", "method": {"name": "r²SCAN without spin–orbit coupling or phonons, as the bare bands' conductivity masses, averaged over each edge's carriers at 300 K", "program": "The DFT code and BoltzTraP2 26.3.1", "known_error": "We have no test on bands as narrow as its holes', whose masses depend strongly on the functional, and whose real carriers often hop as small polarons, while in our tests the electrons' masses of 12 semiconductors were 8% off HSE06's."}, "notes": ["A carrier's mass is the harmonic mean over directions.", "The distance to the next band is the least at one k-point, among the states within 0.1 eV of the edge.", "The remaining notes are on the crystal's structure and ground state.", "The gap in r²SCAN is typically 20 to 30% too narrow, by our tests."], "values": {"electron_mass_mₑ": 0.66, "electron_masses_by_direction_mₑ": {"in the ab plane": 0.67, "along c": 0.64}, "electron_density_of_states_mass_mₑ": 0.64, "effective_density_of_conduction_states_at_300_K_per_cm3": 1.3e+19, "conduction_bottom_at": "Γ", "distance_to_the_next_conduction_band_eV": 0.92, "hole_mass_mₑ": 4.7, "hole_masses_by_direction_mₑ": {"in the ab plane": 8.8, "along c": 2.4}, "hole_density_of_states_mass_mₑ": 7.9, "effective_density_of_valence_states_at_300_K_per_cm3": 5.6e+20, "valence_top_at": "Γ", "distance_to_the_next_valence_band_eV": 0.0}, "structure": {"cell": {"a": 5.565, "c": 9.365}, "sites": [["Cs", "2a", 0, 0, 0], ["Li", "2b", "1/3", "2/3", 0.1808], ["Se", "2b", "1/3", "2/3", 0.7941], ["O", "2b", "1/3", "2/3", 0.9697], ["O", "6c", 0.0347, 0.411, 0.7374]], "relaxed_in": "r²SCAN", "starting_structure": "a calculated one, made by putting other elements into a structure from the Materials Project or the Crystallography Open Database and relaxing it with the learned potential PET-OMat"}, "ground_state": {"method": "r²SCAN", "program": "dft", "energy_above_hull_meV_per_atom": 0, "magnetic_order": "none"}, "notes_on_the_results": {"notes": ["Two bands meet at the valence top, to within 5 meV."]}, "run_times": {"this_property": ["r²SCAN single point with band energies (14 atoms, 48 k-points, bands at 40 k-points): 16 s on 4 vCPUs (Intel Xeon).", "r²SCAN single point with band energies, 4 runs (14 atoms, 48 k-points): from 9 s (bands at 172 k-points) to 22 s (bands at 320 k-points) on 16 vCPUs (Intel Xeon), summing to 64 s.", "BoltzTraP2, band interpolation and Boltzmann transport (14 atoms, 7 bands, 274 irreducible k-points): 5 s on 4 vCPUs (AMD EPYC).", "Together these used 18 vCPU-minutes."]}}